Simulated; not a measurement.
{"property": "core-level binding energies and their shifts (XPS)", "surface": "hydroxylated α-Al₂O₃(0001), with 15.3 bridging OH per nm²", "species": "What this step leaves on the surface.", "step": "Later ligand exchange, on hydroxylated α-Al₂O₃(0001), with 15.3 bridging OH per nm²: first AlEt₃ monomer binds at O–H and loses Et as C₂H₆; then the grafted group loses Et as C₂H₆ to another O–H; and in this step the grafted group loses Et as C₂H₆ to another O–H", "equation": "O–H* + (O)₂AlEt* → (O)₃Al* + C₂H₆", "notation": "A star marks what is bound to the surface. The atoms before a grafted atom count the surface's hydrogens that its ligands have taken, and it may be bonded to more. Et is ethyl.", "molecules": ["AlEt₃, triethylaluminium", "C₂H₆, ethane"], "structure_from": "r²SCAN+rVV10 in our DFT code relaxed it, after a search with a learned potential. In that functional the step's energy is -0.03 eV, where a negative one is downhill. That doesn't show that the step occurs, and the product may have lower forms.", "series": ["Core levels after a step on several surfaces: first AlEt₃ monomer binds at X–H and loses Et as C₂H₆; then the grafted group loses Et as C₂H₆ to another X–H; and in this step the grafted group loses Et as C₂H₆ to another X–H, changing the surface", "Core levels after a step on hydroxylated α-Al₂O₃(0001), with 15.3 bridging OH per nm²: first MEt₃ binds at O–H and loses Et as C₂H₆; then the grafted group loses Et as C₂H₆ to another O–H; and in this step the grafted group loses Et as C₂H₆ to another O–H, changing the central atom M", "Core levels after a step on hydroxylated α-Al₂O₃(0001), with 15.3 bridging OH per nm²: first AlL₃ binds at O–H and loses L as HL; then the grafted group loses L as HL to another O–H; and in this step the grafted group loses L as HL to another O–H, changing the ligand L", "Core levels after a step on hydroxylated α-Al₂O₃(0001), with 15.3 bridging OH per nm²: AlEt₃ monomer loses one Et after another, the first as it arrives from the gas, changing the number of ligands already lost"], "slab": "The slab was cut from the bulk crystal, with 4 Al–O₃–Al layers, of which the lowest is held. Each outer Al was replaced by three H. Its back is bare and relaxed. Here its cell has 50 Al, 84 O and 18 H in all, on 1.37 nm², which makes 0.73 of the added species per nm².", "definition": "A binding energy is the energy that takes one electron out of that atom's core shell, with the other electrons relaxed and the nuclei held, as in the main line of an X-ray photoelectron spectrum (XPS). It counts from the clean face's vacuum level, with the substrate's own lines held where they are on the clean face, as spectra are aligned in practice. A measured spectrum counts from the sample's Fermi level, and so lies several eV lower, so it's the distances between the lines here, the substrate's included, that compare with one. A shift is this line less the other, so that a positive one is a higher binding energy. Its initial-state part is the change in the depth of the shell's Kohn–Sham level without a hole, and its final-state part is the rest, which is negative where the hole is better screened. Satellites, multiplets and vibrations are left out.", "method": "Plane-wave PAW DFT in VASP 6.6.1, in r²SCAN, HSE06 and PBEsol, all on that one structure, with a cutoff of 450 eV, real-space projectors, Gaussian smearing of 0.05 eV, the Γ point, and the Coulomb kernel cut off across the vacuum. The PAW files are Al_GW, O and H. Each energy is the difference of two self-consistent total energies, with and without the hole (ΔSCF). The hole is spherical and has no spin, and the rest of the core is frozen. The runs have no spin. The electron leaves the slab. Our own classical correction turns the thin slab, with a hole in every cell, into a thick solid with one hole. It treats the hole as a charge in a layered dielectric (after Komsa and Pasquarello, Phys. Rev. Lett. 110, 095505, 2013), whose permittivity is the slab's own answer to a field in r²SCAN. With a hole the bands' fillings are held, with few or no empty bands, so VASP's warnings of too few bands and of their order are expected. The energy is minimised until a step gains under 3 meV, or for at most 16 steps (twice, if those still gain over 30), in PBEsol from the ground state's orbitals, and then in each other functional from the last one's. That aims at the state which grows out of the ground state, though where the hole pulls an empty level down, electrons can drift into it. Charges are Bader's, from critic2, and count the hole's own. They're only a rough guide to a shift, since a hole makes its atom's basin swell, and the border between two atoms of one element moves easily. So a species' gain of Bader electrons overstates what the hole draws from the slab, most of all where its atom is bonded to the surface. A bond here is a distance within about 0.4 Å of the sum of two covalent radii. For H that is 0.3 Å, so a line's fragment may be named without an H that bridges to the surface.", "scale": "The calculation gives only differences, so each functional is made to match one measured line of each element, which no shift depends on: Al 2p3/2 at 72.7 eV from the Fermi level in aluminium (as given by Preobrajenski et al., 2021), with HSE06 made to match r²SCAN on AlCl3 gas instead; O 1s at 539.9 eV in H2O gas (as given by Ozaki et al., 2016). ", "known_errors": "Our lab check was on OH, water and small molecules on oxides, half of them on TiO₂. r²SCAN missed 14 measured shifts between two lines of one element in one sample by 0.30 eV on average, or 11% of their mean size (HSE06 by 0.31 eV and PBEsol by 0.29 eV), and by 1.1 at most, and had the right sign in 14 of the 14 of 0.2 eV or more. It missed 4 distances between lines of unlike elements by 0.34 eV on average, or 0.16% (HSE06 by 0.26 eV and PBEsol by 0.53 eV), and by 0.5 at most. That met our own marks. It had no case like this one, with such a species on this sort of substrate, so these values' errors may be larger. The scale of Al is set in a metallic crystal, and carries over to other materials less well. On such scales r²SCAN's binding energies of gases were off from measurements by -0.1 to +0.1 eV for Sn, -1.2 to -0.3 eV for Ti, -1.1 to -0.3 eV for Cr, +0.3 to +0.4 eV for Fe and +0.2 to +0.9 eV for Co (at most 0.3%), and no other element was tested. A distance between such a line and another element's has that error too, and shifts between like compounds should be surer. On the molecules by which we chose the PAW files, r²SCAN's shifts differed on average from those of all-electron PySCF, whose whole core relaxes, by 0.15 eV for Al (6%; 6 molecules; 0.09 eV in the final-state part alone) and 0.03 eV for O (2%; 8 molecules; 0.05 eV in the final-state part alone). In tests on a few insulators and semiconductors, a line moved by 0.03 eV on average and 0.16 at most with the holes twice as far apart, at the same coverage (21 holes, in PBEsol); by 0.03 eV on average and 0.10 at most with a thicker slab (9 holes, in PBEsol); by 0.01 eV on average and 0.08 at most with a finer k-mesh (15 holes, in PBEsol); by 0.03 eV on average and 0.13 at most with a cutoff of 600 eV and exact projectors (9 holes, in r²SCAN). Between our thin slabs of one compound, the distance of the substrate's own lines from each other varies by up to about 0.4 eV (0.7 in SrTiO₃). No shift of a surface species from a free molecule was checked against measurements, and such a one also has the error of the face's vacuum level. The lines are for this coverage, and include the field of the species in the other cells. In three PBEsol tests outside metals, a quarter of the coverage moved a line by 0.14 to 0.37 eV, or 14 to 27% of the species' change to the vacuum level. A line also depends on its structure: bonds 0.02 Å shorter moved one molecule's Hf 4f by 0.22 eV.", "substrate": {"about": "Its own lines are of a hole on one atom near the clean slab's middle, which is only 4 Å under its outermost atoms, moved by their initial-state shifts to the mean of that element's atoms there.", "binding_energy_eV": {"Al 2p3/2": {"r²SCAN": 77.52, "HSE06": 77.42, "PBEsol": 77.28}, "O 1s": {"r²SCAN": 534.24, "HSE06": 534.16, "PBEsol": 534.34}}, "standard_deviation_of_those_atoms'_levels_in_r²SCAN_eV": {"Al": 0.13, "O": 0.04}, "electronic_permittivity_in_the_slab's_middle_in_r²SCAN": 3.2, "change_of_the_vacuum_level_from_the_clean_face's_in_r²SCAN_eV": 0.54}, "lines": [{"line": "Al 2p3/2", "atom": "Al1", "which_is": "Al, bonded to 3 O and Al of the surface", "atoms_like_it_with_itself": 1, "bond_lengths_ang": {"surface O": [1.72, 1.73, 1.74], "surface Al": [2.68]}, "height_over_the_clean_face's_outermost_heavy_atom_ang": -0.5, "binding_energy_eV": {"r²SCAN": 77.43, "HSE06": 77.37, "PBEsol": 77.23}, "shifts": [{"from": "the substrate's own line", "eV": {"r²SCAN": -0.09, "HSE06": -0.05, "PBEsol": -0.05}, "initial-state_part_in_r²SCAN_eV": -0.35, "final-state_part_in_r²SCAN_eV": 0.26}, {"from": "free AlEt3's Al bonded to 3 C", "eV": {"r²SCAN": -1.47, "HSE06": -1.51, "PBEsol": -1.64}, "initial-state_part_in_r²SCAN_eV": -0.75, "final-state_part_in_r²SCAN_eV": -0.72}], "in_r²SCAN": {"bader_charge_without_and_with_the_hole_e": [2.47, 2.88], "species'_gain_of_bader_electrons_with_the_hole": 0.59, "correction_for_the_hole's_images_already_included_eV": 2.09}}, {"line": "Al 2p3/2", "atom": "Al2", "which_is": "surface Al bonded to 6 O, and to Al of the species", "atoms_like_it_with_itself": 1, "bond_lengths_ang": {"O": [1.87, 1.87, 1.87, 1.92, 1.92, 1.92], "species Al": [2.68]}, "height_over_the_clean_face's_outermost_heavy_atom_ang": -3.1, "binding_energy_eV": {"r²SCAN": 77.64, "HSE06": 77.52, "PBEsol": 77.38}, "shifts": [{"from": "the substrate's own line", "eV": {"r²SCAN": 0.12, "HSE06": 0.1, "PBEsol": 0.1}, "initial-state_part_in_r²SCAN_eV": 0.16, "final-state_part_in_r²SCAN_eV": -0.04}], "in_r²SCAN": {"bader_charge_without_and_with_the_hole_e": [2.51, 2.96], "correction_for_the_hole's_images_already_included_eV": 1.95}}, {"line": "O 1s", "atom": "O3", "which_is": "surface O bonded to 2 Al, and to Al of the species", "atoms_like_it_with_itself": 3, "bond_lengths_ang": {"Al": [1.79, 1.88], "species Al": [1.73]}, "height_over_the_clean_face's_outermost_heavy_atom_ang": 0.0, "binding_energy_eV": {"r²SCAN": 533.99, "HSE06": 533.92, "PBEsol": 534.1}, "shifts": [{"from": "the substrate's own line", "eV": {"r²SCAN": -0.25, "HSE06": -0.23, "PBEsol": -0.24}, "initial-state_part_in_r²SCAN_eV": -0.75, "final-state_part_in_r²SCAN_eV": 0.5}], "in_r²SCAN": {"bader_charge_without_and_with_the_hole_e": [-1.65, -0.92], "range_of_the_like_atoms'_initial-state_shifts_from_this_one_eV": [0.0, 0.22], "correction_for_the_hole's_images_already_included_eV": 2.11}}], "agreement_of_the_functionals": {"shifts_whose_sign_they_agree_on": 3, "shifts_whose_sign_they_disagree_on": 0, "other_shifts_within_0.1_eV_of_zero_in_one_or_more": 1, "their_mean_span": "0.06 eV, or 13% of the shifts' mean size"}, "clean_face's_top_atoms'_binding_energies_in_r²SCAN_eV": ["O bonded to H and 2 Al, 0.0 Å deep: 535.89", "Al bonded to 6 O, 0.9 Å deep: 77.47", "Al bonded to 6 O, 1.2 Å deep: 77.80", "O bonded to 4 Al, 2.2 Å deep: 534.48"], "structure": {"about": "In Å, with z along the outward normal. The atoms with lines are numbered, and the rest of the species and the slab's nearest atoms follow.", "cell_ang": [[12.576, 0.0, 0.0], [-6.288, 10.891, 0.0], [0.0, 0.0, 18.0]], "atoms": ["Al1 0.00 0.00 0.00", "Al2 0.01 -0.01 -2.68", "O3 1.56 -0.60 0.41", "O -0.27 1.65 0.41", "O -1.31 -1.06 0.42", "Al 2.73 0.50 -0.39", "O -1.45 0.57 -1.66", "O 0.22 -1.56 -1.66", "O 1.24 0.96 -1.66", "Al 1.84 -2.08 -0.72", "O -0.28 1.44 -3.90", "O -1.10 -0.99 -3.90", "O 1.41 -0.48 -3.90", "H 0.81 -2.66 1.29", "Al 0.01 -0.01 -5.17", "O 2.99 -0.93 -1.71", "O 3.20 -2.64 0.46", "O 0.62 -3.04 0.43", "H 3.92 -2.00 0.53", "O 2.30 2.06 0.43", "Al -0.91 -2.62 -3.01", "Al -1.78 2.09 -3.00", "Al 2.73 0.49 -3.00", "O 4.27 0.04 0.39", "Al -0.95 -2.61 -0.41", "Al -1.80 2.13 -0.40", "Al 0.89 2.61 -0.73"]}, "run_times": ["the ground state of a slab in VASP, in PBEsol and then r²SCAN and then HSE06, with its answer to a field (152 atoms): 1,520 s on 16 vCPUs (AMD EPYC).", "a core hole of a slab in VASP, in PBEsol and then r²SCAN and then HSE06, 3 runs (152 atoms): 769 to 930 s each on 16 vCPUs (AMD EPYC)."]}